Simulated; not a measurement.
{"reaction": "[Ce(C₂H₆O₇P₂)(H₂O)₇]²⁺ ⇌ [Ce(C₂H₆O₇P₂)(OH)(H₂O)₅]⁺ + H₂O + H⁺", "what": "Loss of a proton from Ce(IV) with 1 × 1-hydroxyethane-1,1-diphosphonate, at a net charge of +2", "ligand": {"name": "1-hydroxyethane-1,1-diphosphonate", "as_a_neutral_molecule": "C₂H₈O₇P₂", "SMILES_without_its_movable_protons,_and_with_its_donors_numbered": "[O-:1]P([O-:2])(=[O:3])C(C)([O-:7])P([O-:4])([O-:5])=[O:6]"}, "about": "An equilibrium in water at 25 °C and infinite dilution, of the sort that decides what wet etches, cleans and polishes dissolve and keep in solution. A complex here has one central atom, and is given in its lowest form found, with whatever number of bound waters that has. Ions and ligands are crossed to fill series, so many of these species would really precipitate, polymerise or react further, or form too slowly to be seen, and none of that is considered.", "series": ["Loss of a proton from M(IV) with 1 × 1-hydroxyethane-1,1-diphosphonate, at a net charge of +2", "Loss of a proton from Ce(IV) with 1 × L, at a net charge of +2", "Loss of a proton from Ce(IV) with n × 1-hydroxyethane-1,1-diphosphonate, at a net charge of +4 − 2n", "Loss of a proton from Ce(IV) with 1 × 1-hydroxyethane-1,1-diphosphonate, at a net charge of q"], "method": {"solvent": "There are two models of the water, both inside a continuum. The fuller one gives each solute 12 explicit outer waters, beyond any that are bound to its centre. The other has no outer waters. The continuum has no hydrogen bonds, and hydrates small or highly charged ions too weakly, so without outer waters a reaction that neutralises charge is often too favourable by many powers of ten.", "structures": "The learned potential OrbMol-v2, with a cheap continuum and corrections from DFT, searched the number of bound waters, the donors, the protons' places, the shape and the conformation. The lowest forms were then relaxed in B3LYP-D4 by PySCF, in C-PCM water with SMD's radii, with def2-SVP on H to F, def2-TZVP on heavier atoms (less the main groups' f functions), and diffuse functions on N, chalcogens and halogens. They were ranked by their free energy in ωB97M-V, the main method, less 8 kJ/mol for each bound water, which is our estimate of its gain from outer waters. The lowest was given outer waters, as were any close second and any likely form with one or two more bound waters, which may last only among outer ones. The lowest of those was then taken, by that method and the potential's vibrations, or by DFT's own where those were in doubt. It's used in every method. The model with no outer waters uses the form from which that cluster was begun, which needn't be its own lowest. Except under its clusters, a species is described below as it is with no outer waters.", "outer_waters": "The learned potential searched about 250 arrangements of the outer waters on that form, and B3LYP-D4 relaxed the whole of the likeliest cluster in which the solute keeps its protons and ligands. Its vibrations are from one-sided differences of DFT's forces, less the potential's estimate of their anharmonic error. A solute X has the chemical potential of X(H₂O)₁₂, less that of (H₂O)₁₂ at a twelfth of the liquid's concentration. One minimum so stands for the liquid's many arrangements. Bound waters may come off as it relaxes, which leaves more than 12 outer ones, and those further ones are subtracted at water's own chemical potential. The solute's conformation isn't searched again among the waters, so it may keep an inner hydrogen bond that they would really open. A free ligand, or an ion with only water's ligands, usually has the mean of two or three independent searches. Any CCSD(T) value with outer waters is ωB97M-V's, plus what CCSD(T) changes in the reaction without them, in which each proton is for this counted as H₃O⁺ less H₂O. There is none if a species has another form among the waters.", "free_energies": "All methods share the terms for nuclear motion: a rigid rotor with B3LYP-D4's unscaled harmonic vibrations, from differences of its forces, with Grimme's free-rotor entropy for modes under about 100 cm⁻¹. Small imaginary wavenumbers, which waters' nearly free turns often give, count as real. The terms include the spin's multiplicity and the symmetry number, which for a complex and its clusters is that of its donors on the nearest ideal polyhedron, halved if it's chiral and its ligand isn't. A linear complex has the whole molecule's, if that is larger. Other forms, conformers and orbital degeneracy aren't counted. Solutes are at 1 mol/L, and water is the pure liquid.", "stand_ins": "So it searched again, with a closed-shell element standing in for the centre, for the forms and outer waters of [Ce(C₂H₆O₇P₂)(H₂O)₇]²⁺, and for the forms and outer waters of [Ce(C₂H₆O₇P₂)(OH)(H₂O)₅]⁺. DFT relaxed both results with the real element, and the second was taken if it was clearly lower or a new form.", "further_searches": "DFT also relaxed a form of [Ce(C₂H₆O₇P₂)(H₂O)₇]²⁺ that was taken from a like ion or from a second search, and compared it with outer waters.", "energies": "Final energies are single points by PySCF, in the def2-TZVPD basis with density fitting, in SMD's continuum of water at 25 °C, with SMD18's radii for Br and I and at least 2 Å for each metal. Elements past Kr have def2's scalar-relativistic core potentials, and there is no other relativity, no spin–orbit coupling and no counterpoise correction. The second continuum is C-PCM, with 1.2 times the van der Waals radii (1.32 Å for H, and at least 2.4 Å for metals) and no surface tensions. The values in a vacuum are on the same structures. There most ions with two or more negative charges don't bind their last electrons, which only the basis holds in. Ce has def2-TZVP, with no diffuse functions.", "water": "With outer waters, a water molecule's chemical potential is the step from (H₂O)₁₂ to (H₂O)₁₃, by the means of about 16 searches of each. Without them, it's that of one molecule in the continuum, at 55.34 mol/L.", "protons": "With outer waters, the proton's chemical potential is calculated, as the step from (H₂O)₁₂ to H⁺(H₂O)₁₂. Without them it isn't calculated: its hydration free energy is −1112.5 kJ/mol, which Tissandier and colleagues derived from measurements (as given by Kelly, Cramer and Truhlar, J. Phys. Chem. B 111, 408).", "properties": "Charges, spins and Wiberg's bond orders are of ωB97M-V's orbitals in SMD, in intrinsic atomic orbitals that are built on the free atoms' Hartree–Fock orbitals. The frontier levels are that calculation's too, where the lowest empty one is often a diffuse state, and the dipole is about the centre of mass.", "tests": "Of 464 species that were searched again with twice the starts, 13 came out over 14 kJ/mol lower with outer waters, which is 2.5 powers of ten in a constant, and 13 as much higher. The largest fall was 25 kJ/mol. Of 925 searches of outer waters on ions that had several, 1 ended over 25 kJ/mol above their middle one, or the lower of two. Such a stray is left out, but wouldn't be noticed in a complex with a ligand, which nearly always has only one. In 189 reactions with no outer waters, ωB97M-V/def2-QZVPPD was 2.9 kJ/mol from the main method on average (4.2% of their free energies' mean size). In 189 reactions with no outer waters, ωB97M-V by Psi4 was 0.9 kJ/mol from the main method on average (1.3% of their free energies' mean size).", "runs": "The runs below include those on rival forms, whose warnings needn't apply to the forms that are used."}, "results": [{"model": "with 12 outer waters", "equation": "[Ce(C₂H₆O₇P₂)(H₂O)₇]²⁺ ⇌ [Ce(C₂H₆O₇P₂)(OH)(H₂O)₅]⁺ + H₂O + H⁺", "known_error": "Against 183 pKa values of complexes and oxoacids that were measured, or follow from measured constants, ωB97M-V's values with 12 outer waters were 1.6 powers of ten off on average (26% of their mean size), with a mean error of −0.3. The other methods' average misses were: PBE0-D3(BJ) 2.2, r²SCAN-D4 2.6, CCSD(T) 2.1 (on 81). Between like-charged cases that differ only in the ion or the ligand, the 1548 changes were off by 55% of their measured mean size, and 90% of the 1221 of a power of ten or more had the right sign. Within one oxidation state, the 563 changes were off by 80% of their measured mean size, and 85% of the 362 of a power of ten or more had the right sign. The check of ωB97M-V, whose marks were 2 powers of ten, 50% and 85%, was missed. For the 27 with this case's charges, the mean error was −0.4, with a standard deviation of 1.6. For the 4 with this ligand, the mean error was +0.4. Too few have this ion to give an error for those.", "scatter": "Independent searches of one solute's outer waters scatter by about 6 kJ/mol, which here is a standard deviation of about 1.4 in the value.", "pKa": {"ωB97M-V": 3.4, "PBE0-D3(BJ)": -0.2, "r²SCAN-D4": 2.6}, "agreement": "The 3 methods differ in sign, and span 3.6, or 106% of ωB97M-V's value. They share the structures and the model of the water, whose errors aren't in that spread."}, {"model": "with no outer waters", "equation": "[Ce(C₂H₆O₇P₂)(H₂O)₇]²⁺ ⇌ [Ce(C₂H₆O₇P₂)(OH)(H₂O)₅]⁺ + H₂O + H⁺", "known_error": "Against 184 pKa values of complexes and oxoacids that were measured, or follow from measured constants, ωB97M-V's values with no outer waters were 3.7 powers of ten off on average (61% of their mean size), with a mean error of −1.6. The other methods' average misses were: PBE0-D3(BJ) 3.7, r²SCAN-D4 3.6, LC-ωPBE-D3(BJ) 3.8, CCSD(T) 4.3 (on 98). Between like-charged cases that differ only in the ion or the ligand, the 1583 changes were off by 91% of their measured mean size, and 87% of the 1256 of a power of ten or more had the right sign. Within one oxidation state, the 564 changes were off by 118% of their measured mean size, and 85% of the 363 of a power of ten or more had the right sign. The check of ωB97M-V, whose marks were 2 powers of ten, 50% and 85%, was missed. For the 27 with this case's charges, the mean error was −3.1, with a standard deviation of 2.6. For the 4 with this ligand, the mean error was +0.4. Too few have this ion to give an error for those.", "pKa": {"ωB97M-V": -4.5, "PBE0-D3(BJ)": -3.1, "r²SCAN-D4": -2.6, "LC-ωPBE-D3(BJ)": -4.0}, "agreement": "The 4 methods agree in sign, and span 1.9, or 42% of ωB97M-V's value. They share the structures and the model of the water, whose errors aren't in that spread.", "in_another_continuum": {"ωB97M-V in C-PCM": -6.1}}], "free_energy's_parts_kJ_per_mol": {"ωB97M-V energy in a vacuum": 744.7, "ωB97M-V SMD solvation": 433.9, "the protons' cited hydration": -1112.5, "B3LYP-D4 nuclear motion, with spin and symmetry": -92.0, "total with no outer waters": -26.0, "ωB97M-V change to the model with outer waters": 45.2, "total with 12 outer waters": 19.2}, "species": [{"species": "[Ce(C₂H₆O₇P₂)(H₂O)₇]²⁺", "spin": "singlet", "coordination_number": 9, "shape": "tricapped trigonal prismatic", "bonds_to_the_centre": [{"donor": "phosphoryl O of C₂H₆O₇P₂", "B3LYP-D4_lengths_Å": [2.211, 2.24], "ωB97M-V_bond_orders": [0.84, 0.79]}, {"donor": "H₂O", "B3LYP-D4_lengths_Å": [2.495, 2.496, 2.511, 2.52, 2.527, 2.537, 2.556], "ωB97M-V_bond_orders": [0.41, 0.4, 0.38, 0.37, 0.38, 0.36, 0.34]}], "ωB97M-V_charges_e": {"Ce": 1.42, "C₂H₆O₇P₂": -0.84, "H₂O, on average": 0.2}, "the_ligands'_movable_protons_are_on": {"phosphoryl O": 2, "alcohol O": 1}, "most_positive_proton": {"on": "O", "ωB97M-V_charge_e": 0.443, "B3LYP-D4_bond_length_Å": 0.974}, "ωB97M-V_levels_eV": {"highest filled": -10.252, "lowest empty": -2.767}, "ωB97M-V_dipole_D": 31.36, "ωB97M-V_SMD_solvation_energy_kJ_per_mol": -1055.6, "B3LYP-D4_zero_point_energy_kJ_per_mol": 733.3, "symmetry_number": 1, "searched": {"relaxations by the learned potential": 1120, "constitutions ranked by DFT": 120, "forms that DFT began to relax": 26}, "other_forms": [{"form": "[Ce(C₂H₇O₇P₂)(OH)(H₂O)₆]²⁺", "spin": "singlet", "shape": "tricapped trigonal prismatic", "donors": {"phosphoryl O of C₂H₇O₇P₂": 2, "H₂O": 6, "OH": 1}, "the_ligands'_movable_protons_are_on": {"phosphoryl O": 3, "alcohol O": 1}, "free_energy_above_it_with_no_outer_waters_kJ_per_mol": {"ωB97M-V": 13.5, "PBE0-D3(BJ)": 13.2, "r²SCAN-D4": 16.4, "LC-ωPBE-D3(BJ)": 9.6}}, {"form": "[Ce(C₂H₇O₇P₂)(OH)(H₂O)₅]²⁺", "spin": "singlet", "shape": "square antiprismatic", "donors": {"phosphoryl O of C₂H₇O₇P₂": 2, "H₂O": 5, "OH": 1}, "the_ligands'_movable_protons_are_on": {"phosphoryl O": 3, "alcohol O": 1}, "free_energy_above_it_with_no_outer_waters_kJ_per_mol": {"ωB97M-V": 7.2, "PBE0-D3(BJ)": 1.7, "r²SCAN-D4": 12.9, "LC-ωPBE-D3(BJ)": -4.0}}, {"form": "[Ce(C₂H₆O₇P₂)(H₂O)₆]²⁺", "spin": "singlet", "shape": "square antiprismatic", "donors": {"phosphoryl O of C₂H₆O₇P₂": 2, "H₂O": 6}, "the_ligands'_movable_protons_are_on": {"phosphoryl O": 2, "alcohol O": 1}, "free_energy_above_it_with_no_outer_waters_kJ_per_mol": {"ωB97M-V": -11.8, "PBE0-D3(BJ)": -18.6, "r²SCAN-D4": -10.6, "LC-ωPBE-D3(BJ)": -19.3}}], "B3LYP-D4_harmonic_wavenumbers_cm⁻¹": "17 34 63 81 87 90 105 108 114 118 125 137 142 148 148 158 160 170 173 174 181 191 192 200 210 214 218 223 227 229 230 246 251 264 265 275 277 285 297 303 319 344 355 360 369 371 382 391 395 422 425 434 446 451 498 500 512 513 522 524 531 533 540 636 700 792 806 854 875 883 922 940 976 985 1002 1093 1106 1124 1186 1220 1317 1384 1433 1444 1540 1548 1550 1555 1560 1576 1629 3045 3131 3155 3364 3396 3727 3736 3737 3738 3739 3742 3744 3746 3784 3797 3821 3821 3822 3824 3831", "B3LYP-D4_atoms_Å": "Ce 0.000 0.000 0.000; O -1.225 1.836 -0.130; P -2.580 2.479 -0.499; O -2.969 3.458 0.704; O -2.631 3.233 -1.772; C -3.837 1.115 -0.408; C -5.193 1.583 -0.936; O -3.922 0.666 0.956; P -3.214 -0.345 -1.343; O -1.996 -0.854 -0.549; O -2.930 -0.008 -2.765; O -4.354 -1.450 -1.278; H -5.127 1.853 -1.998; H -5.532 2.465 -0.371; H -5.935 0.781 -0.817; O 0.494 -2.193 -1.217; O -1.491 -0.024 2.040; O 2.462 -0.550 -0.265; O 1.257 1.078 1.888; O -0.200 0.237 -2.476; O 1.384 1.910 -0.886; O 0.512 -1.846 1.599; H -2.806 3.108 1.598; H -4.481 1.275 1.467; H -4.569 -1.790 -0.391; H 0.114 -2.962 -0.761; H 0.100 -2.194 -2.105; H -2.403 0.222 1.749; H -1.242 0.636 2.706; H 2.587 -1.490 -0.477; H 3.011 -0.369 0.515; H 1.116 2.036 1.973; H 1.109 0.708 2.774; H 0.152 1.094 -2.766; H -1.140 0.199 -2.785; H 2.321 1.947 -0.635; H 1.009 2.781 -0.676; H 1.445 -2.084 1.729; H 0.133 -1.715 2.484", "forms_compared_with_outer_waters": {"about": "Each is from its own search, and as DFT left it. Their free energies are by ωB97M-V and B3LYP-D4's vibrations, since the learned potential's were in doubt here.", "forms": [{"form": "[Ce(C₂H₆O₇P₂)(H₂O)₇]²⁺", "spin": "singlet", "shape": "tricapped trigonal prismatic", "donors": {"phosphoryl O of C₂H₆O₇P₂": 2, "H₂O": 7}, "the_ligands'_movable_protons_are_on": {"phosphoryl O": 2, "alcohol O": 1}, "free_energy_kJ_per_mol": 0}, {"form": "[Ce(C₂H₆O₇P₂)(H₂O)₆]²⁺", "spin": "singlet", "shape": "square antiprismatic", "donors": {"phosphoryl O of C₂H₆O₇P₂": 2, "H₂O": 6}, "the_ligands'_movable_protons_are_on": {"phosphoryl O": 2, "alcohol O": 1}, "free_energy_kJ_per_mol": 3}, {"form": "[Ce(C₂H₇O₇P₂)(OH)(H₂O)₆]²⁺", "spin": "singlet", "shape": "tricapped trigonal prismatic", "donors": {"phosphoryl O of C₂H₇O₇P₂": 2, "H₂O": 6, "OH": 1}, "the_ligands'_movable_protons_are_on": {"phosphoryl O": 3, "alcohol O": 1}, "free_energy_kJ_per_mol": 28}]}, "its_clusters_with_outer_waters": [{"hydrogen_bonds_given_to_the_outer_waters": 13, "hydrogen_bonds_taken_from_them": 6, "ωB97M-V_charge_on_them_e": 0.67, "B3LYP-D4_bonds_to_the_centre_Å": {"phosphoryl O of C₂H₆O₇P₂": [2.206, 2.212], "H₂O": [2.479, 2.495, 2.524, 2.55, 2.567, 2.582, 2.589]}, "ωB97M-V_chemical_potential_less_that_with_no_outer_waters_kJ_per_mol": -52.5}], "the_first_cluster's_B3LYP-D4_atoms_Å": "Ce 0.000 0.000 0.000; O -1.086 1.896 -0.300; P -2.375 2.627 -0.720; O -2.757 3.604 0.466; O -2.248 3.393 -1.998; C -3.734 1.361 -0.732; C -4.988 1.906 -1.418; O -3.981 0.981 0.627; P -3.165 -0.207 -1.521; O -1.994 -0.708 -0.643; O -2.798 0.006 -2.953; O -4.343 -1.230 -1.342; H -4.796 2.100 -2.481; H -5.307 2.845 -0.944; H -5.805 1.175 -1.331; O 0.391 -2.260 -1.115; O -1.703 0.341 1.911; O 2.461 -0.782 0.189; O 1.165 0.984 1.954; O -0.025 0.131 -2.520; O 1.592 1.848 -0.801; O 0.042 -1.817 1.710; H -2.315 3.393 1.349; H -4.487 1.691 1.109; H -4.283 -1.818 -0.495; H -0.286 -2.894 -0.778; H 0.214 -2.158 -2.063; H -2.562 0.556 1.461; H -1.485 1.174 2.383; H 2.521 -1.727 0.470; H 2.778 -0.269 0.952; H 1.081 1.960 1.940; H 0.837 0.639 2.822; H 0.151 1.056 -2.834; H -0.944 -0.039 -2.832; H 2.500 1.566 -1.079; H 1.682 2.538 -0.115; H 0.839 -2.395 1.635; H 0.066 -1.430 2.623; O 3.859 0.680 -1.707; H 4.734 0.954 -1.393; H 3.592 -0.056 -1.117; O 2.303 -3.295 1.236; H 2.923 -3.563 1.933; H 2.202 -4.070 0.661; O -1.406 3.031 2.644; H -1.622 3.498 3.465; H -0.530 3.376 2.348; O -0.102 5.193 -0.738; H -0.791 4.745 -1.265; H 0.606 5.379 -1.374; O -1.499 -3.695 0.326; H -1.113 -3.143 1.041; H -1.306 -4.612 0.574; O -2.066 -0.289 5.395; H -2.602 -0.779 4.733; H -2.454 0.599 5.422; O 0.950 3.726 1.339; H 0.542 4.247 0.598; H 1.589 4.324 1.755; O -4.098 -2.771 0.688; H -3.235 -3.211 0.500; H -3.927 -2.309 1.538; O 0.293 2.765 -3.129; H -0.604 3.035 -2.835; H 0.817 2.744 -2.302; O -3.057 -1.715 3.145; H -2.506 -2.504 3.267; H -2.464 -1.060 2.709; O 0.301 -0.465 4.063; H -0.533 -0.341 4.588; H 0.974 -0.766 4.693; O -5.328 2.908 1.940; H -4.746 3.661 1.744; H -5.302 2.817 2.905"}, {"species": "[Ce(C₂H₆O₇P₂)(OH)(H₂O)₅]⁺", "spin": "singlet", "coordination_number": 8, "shape": "dodecahedral", "bonds_to_the_centre": [{"donor": "phosphoryl O of C₂H₆O₇P₂", "B3LYP-D4_lengths_Å": [2.253, 2.269], "ωB97M-V_bond_orders": [0.73, 0.71]}, {"donor": "OH", "B3LYP-D4_lengths_Å": [2.089], "ωB97M-V_bond_orders": [1.27]}, {"donor": "H₂O", "B3LYP-D4_lengths_Å": [2.526, 2.531, 2.557, 2.56, 2.664], "ωB97M-V_bond_orders": [0.35, 0.34, 0.34, 0.33, 0.26]}], "ωB97M-V_charges_e": {"Ce": 1.38, "C₂H₆O₇P₂": -1.1, "H₂O, on average": 0.19, "OH": -0.22}, "the_ligands'_movable_protons_are_on": {"phosphoryl O": 2, "alcohol O": 1}, "most_positive_proton": {"on": "O", "ωB97M-V_charge_e": 0.435, "B3LYP-D4_bond_length_Å": 0.971}, "ωB97M-V_levels_eV": {"highest filled": -10.028, "lowest empty": -1.783}, "ωB97M-V_dipole_D": 30.31, "ωB97M-V_SMD_solvation_energy_kJ_per_mol": -590.9, "B3LYP-D4_zero_point_energy_kJ_per_mol": 630.0, "symmetry_number": 0.5, "searched": {"relaxations by the learned potential": 616, "constitutions ranked by DFT": 64, "forms that DFT began to relax": 18}, "other_forms": [{"form": "[Ce(C₂H₅O₇P₂)(H₂O)₇]⁺", "spin": "singlet", "shape": "tricapped trigonal prismatic", "donors": {"phosphoryl O of C₂H₅O₇P₂": 2, "H₂O": 7}, "the_ligands'_movable_protons_are_on": {"phosphoryl O": 1, "alcohol O": 1}, "free_energy_above_it_with_no_outer_waters_kJ_per_mol": {"ωB97M-V": 19.8, "PBE0-D3(BJ)": 21.8, "r²SCAN-D4": 9.7, "LC-ωPBE-D3(BJ)": 30.2}}, {"form": "[Ce(C₂H₆O₇P₂)(OH)(H₂O)₄]⁺", "spin": "singlet", "shape": "capped trigonal prismatic", "donors": {"phosphoryl O of C₂H₆O₇P₂": 2, "H₂O": 4, "OH": 1}, "the_ligands'_movable_protons_are_on": {"phosphoryl O": 2, "alcohol O": 1}, "free_energy_above_it_with_no_outer_waters_kJ_per_mol": {"ωB97M-V": 8.7, "PBE0-D3(BJ)": 4.3, "r²SCAN-D4": 12.2, "LC-ωPBE-D3(BJ)": 1.9}}], "B3LYP-D4_harmonic_wavenumbers_cm⁻¹": "37 40 59 71 78 80 89 98 99 113 115 123 129 132 135 145 151 160 175 186 195 198 210 213 216 223 227 235 245 249 255 264 270 280 291 300 304 329 342 343 364 378 380 405 417 433 435 449 452 453 461 478 494 501 512 527 531 634 787 795 843 864 875 916 958 992 1004 1086 1096 1125 1156 1207 1225 1303 1381 1433 1444 1558 1560 1561 1562 1595 3043 3129 3152 3271 3372 3743 3743 3744 3744 3745 3746 3762 3799 3824 3825 3826 3826", "B3LYP-D4_atoms_Å": "Ce 0.000 0.000 0.000; O -1.187 -1.930 0.122; P -2.094 -2.879 -0.676; O -1.498 -4.163 -1.126; O -3.359 -3.214 0.256; C -2.824 -1.908 -2.079; C -3.638 -2.822 -2.996; O -3.650 -0.866 -1.519; P -1.541 -0.991 -3.051; O -0.877 -0.004 -2.075; O -2.139 -0.405 -4.278; O -0.440 -2.078 -3.430; H -4.404 -3.359 -2.415; H -4.137 -2.222 -3.769; H -2.991 -3.563 -3.485; O -0.284 1.091 2.261; O -2.426 0.743 0.320; O 1.273 -1.364 1.710; O 1.286 -1.901 -1.354; O 1.911 0.802 -0.260; O -0.355 2.481 -0.524; H 1.337 -2.720 -0.834; H 2.152 1.461 -0.933; H -1.279 2.711 -0.329; H -2.757 0.535 1.208; H -0.629 1.999 2.229; H 0.716 -1.885 2.312; H -4.504 -1.240 -1.246; H 0.287 -2.133 -2.753; H -3.705 -2.460 0.764; H 2.205 -1.652 -1.542; H 0.524 1.135 2.798; H -2.955 0.184 -0.302; H 1.884 -0.870 2.281; H 0.184 3.092 0.004", "forms_compared_with_outer_waters": {"about": "Each is from its own search, and as DFT left it. Their free energies are by ωB97M-V and the learned potential's vibrations, and are unsure by about 10 kJ/mol. ", "forms": [{"form": "[Ce(C₂H₆O₇P₂)(OH)(H₂O)₅]⁺", "spin": "singlet", "shape": "dodecahedral", "donors": {"phosphoryl O of C₂H₆O₇P₂": 2, "H₂O": 5, "OH": 1}, "the_ligands'_movable_protons_are_on": {"phosphoryl O": 2, "alcohol O": 1}, "free_energy_kJ_per_mol": 0}, {"form": "[Ce(C₂H₅O₇P₂)(H₂O)₇]⁺", "spin": "singlet", "shape": "capped square antiprismatic", "donors": {"phosphoryl O of C₂H₅O₇P₂": 2, "H₂O": 7}, "the_ligands'_movable_protons_are_on": {"phosphoryl O": 1, "alcohol O": 1}, "free_energy_kJ_per_mol": 2}]}, "its_clusters_with_outer_waters": [{"hydrogen_bonds_given_to_the_outer_waters": 11, "hydrogen_bonds_taken_from_them": 6, "ωB97M-V_charge_on_them_e": 0.49, "B3LYP-D4_bonds_to_the_centre_Å": {"phosphoryl O of C₂H₆O₇P₂": [2.293, 2.426], "OH": [2.077], "H₂O": [2.431, 2.435, 2.527, 2.555, 2.605]}, "ωB97M-V_chemical_potential_less_that_with_no_outer_waters_kJ_per_mol": -23.4}], "the_first_cluster's_B3LYP-D4_atoms_Å": "Ce 0.000 0.000 0.000; O -1.804 -1.618 -0.095; P -2.826 -2.111 -1.120; O -2.462 -3.368 -1.858; O -4.205 -2.311 -0.361; C -3.106 -0.785 -2.387; C -4.218 -1.188 -3.361; O -3.427 0.458 -1.751; P -1.503 -0.543 -3.290; O -0.422 -0.330 -2.230; O -1.594 0.512 -4.341; O -1.259 -1.963 -3.987; H -5.165 -1.310 -2.816; H -4.347 -0.401 -4.118; H -3.985 -2.132 -3.869; O 0.072 1.711 1.962; O -2.233 1.036 0.572; O 0.028 -0.972 2.362; O 1.122 -2.107 -0.475; O 2.023 0.432 0.189; O 0.082 2.164 -1.107; H 0.645 -2.917 -0.804; H 2.415 0.891 0.968; H -0.699 2.413 -1.656; H -2.208 2.004 0.778; H -0.398 2.555 1.801; H -0.546 -1.778 2.461; H -4.385 0.476 -1.465; H -1.495 -2.712 -3.388; H -4.350 -1.648 0.380; H 1.754 -2.446 0.213; H 0.981 1.909 2.272; H -2.708 0.926 -0.291; H -0.379 -0.270 2.897; H 0.447 2.999 -0.722; O 2.578 -1.177 3.352; H 1.625 -1.137 3.096; H 2.585 -1.430 4.288; O 0.390 -4.943 1.548; H 0.303 -5.792 2.006; H -0.355 -4.382 1.873; O -0.024 -4.425 -1.198; H -0.956 -4.153 -1.370; H 0.001 -4.774 -0.281; O -1.539 -3.109 2.164; H -2.356 -3.216 2.675; H -1.791 -2.668 1.317; O -5.885 0.596 -0.712; H -6.187 1.513 -0.630; H -5.590 0.338 0.188; O 2.748 1.496 2.638; H 3.538 2.001 2.878; H 2.845 0.602 3.044; O 2.652 -3.279 1.425; H 1.928 -3.910 1.636; H 2.701 -2.658 2.181; O -1.701 5.023 -1.083; H -2.225 5.806 -1.309; H -1.898 4.348 -1.771; O -2.117 2.777 -2.671; H -1.821 2.287 -3.466; H -2.751 2.145 -2.271; O -4.468 -0.398 1.467; H -4.593 -0.592 2.408; H -3.634 0.119 1.390; O -1.860 3.618 1.279; H -1.870 4.204 0.483; H -2.482 4.009 1.910; O 0.937 4.613 -0.316; H 0.995 4.744 0.642; H 0.056 4.972 -0.567"}], "run_times": ["a search by a learned potential (OrbMol-v2, with a cheap continuum), with single points by B3LYP-D4 in C-PCM water in PySCF (42 atoms): 2,842 s on 16 vCPUs (AMD EPYC).", "relaxation of the likeliest forms by B3LYP-D4 in C-PCM water, in PySCF, 4 runs (36 to 41 atoms): 306 to 8,810 s each on 16 vCPUs (AMD EPYC, Intel Xeon).", "a search by a learned potential (OrbMol-v2, with a cheap continuum), with single points and forces by B3LYP-D4 in C-PCM water in PySCF, 3 runs (41 to 42 atoms): 2,554 to 3,558 s each on 16 vCPUs (AMD EPYC, Intel Xeon).", "relaxation of the likeliest forms by B3LYP-D4 in C-PCM water, in PySCF, 2 runs (42 atoms): 2,367 to 3,925 s each on 32 vCPUs (AMD EPYC).", "a search by a learned potential (OrbMol-v2, with a cheap continuum and a closed-shell stand-in for the centre), with single points and forces by B3LYP-D4 in C-PCM water in PySCF (42 atoms): 3,814 s on 16 vCPUs (AMD EPYC).", "a search by a learned potential (OrbMol-v2, with a cheap continuum), with single points by B3LYP-D4 in C-PCM water in PySCF (3 atoms): 18 s on 8 vCPUs (AMD EPYC).", "relaxation of the likeliest forms by B3LYP-D4 in C-PCM water, in PySCF (3 atoms): 17 s on 4 vCPUs (AMD EPYC).", "vibrations by B3LYP-D4 in C-PCM water, in PySCF (3 atoms): 5 s on 4 vCPUs (AMD EPYC).", "def2-TZVPD single points in PySCF, in four functionals in SMD water, and in ωB97M-V also in C-PCM and a vacuum (3 atoms): 11 s on 4 vCPUs (AMD EPYC).", "def2-TZVPD single points in PySCF, in four functionals in SMD water, and in ωB97M-V also in C-PCM and a vacuum, 20 runs (32 to 42 atoms): 1,000 to 2,511 s each on 16 vCPUs (AMD EPYC, Intel Xeon).", "vibrations by B3LYP-D4 in C-PCM water, in PySCF, 13 runs (32 to 39 atoms): 1,449 to 5,451 s each on 32 vCPUs (AMD EPYC, Intel Xeon).", "a search of outer waters by a learned potential (OrbMol-v2, with a cheap continuum), 5 runs (71 to 75 atoms): 1,337 to 2,818 s each on 32 vCPUs (AMD EPYC, Intel Xeon).", "relaxation with outer waters in PySCF, with no result as it ran out of memory, 4 runs: 278 to 459 s each on 32 vCPUs (AMD EPYC, Intel Xeon).", "relaxation with outer waters by B3LYP-D4 in C-PCM water, in PySCF, 4 runs (75 atoms): 4,342 to 6,436 s each on 60 vCPUs (AMD EPYC, Intel Xeon).", "a search of outer waters by a learned potential (OrbMol-v2, with a cheap continuum), with a closed-shell stand-in for the centre, 5 runs (71 to 75 atoms): 1,465 to 2,964 s each on 32 vCPUs (AMD EPYC, Intel Xeon).", "def2-TZVPD single points in PySCF, in three functionals in SMD water, 5 runs (71 to 75 atoms): 1,879 to 2,664 s each on 60 vCPUs (AMD EPYC, Intel Xeon).", "relaxation with outer waters by B3LYP-D4 in C-PCM water, in PySCF, 6 runs (71 to 74 atoms): 2,986 to 4,834 s each on 32 vCPUs (AMD EPYC, Intel Xeon).", "vibrations with outer waters by B3LYP-D4 in C-PCM water, in PySCF, 29 runs (71 to 75 atoms): 3,019 to 8,637 s each on 32 vCPUs (AMD EPYC, Intel Xeon).", "vibrations with outer waters in PySCF, with no result as it passed its time limit: 10,804 s on 32 vCPUs (AMD EPYC).", "vibrations with outer waters by B3LYP-D4 in C-PCM water, in PySCF (72 atoms): 3,981 s on 60 vCPUs (Intel Xeon).", "a search by a learned potential, with no result as it passed its time limit: 5,404 s on 16 vCPUs (AMD EPYC).", "a search by a learned potential (OrbMol-v2, with a cheap continuum and a closed-shell stand-in for the centre), with single points and forces by B3LYP-D4 in C-PCM water in PySCF (41 atoms): 2,690 s on 32 vCPUs (AMD EPYC)."]}